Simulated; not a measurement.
{"formula": "C16H14N2O4Zn", "space_group": "P-1", "property": "band gap under pressure", "method": {"name": "r²SCAN+rVV10, from cells of slightly less and more volume with the shape and atoms relaxed, at 0 K", "program": "dft", "known_error": "In our tests of r²SCAN on nine mostly stiff crystals without moments, the gap's dE/d ln V was on average 1.0 eV from the measured one and its dE/dP 7 meV per GPa, though a soft crystal's error per GPa can be many times that."}, "notes": ["The remaining notes are on the crystal's structure and ground state.", "The gap in r²SCAN+rVV10 is typically 20 to 30% too narrow, by our tests."], "caution": "Some of these results are doubtful; see the notes after them.", "values": {"gap_slope_with_pressure_meV_per_GPa": null, "gap_slope_with_log_volume_eV": null, "least_direct_gap_slope_with_log_volume_eV": null, "hydrostatic_bulk_modulus_GPa": null}, "structure": {"cell": {"a": 8.08, "b": 8.883, "c": 11.086, "alpha": 92.65, "beta": 106.83, "gamma": 95.98}, "sites": [["N", "2i", 0.1259, 0.2564, 0.1545], ["N", "2i", 0.1444, 0.5524, 0.316], ["H", "2i", 0.0676, 0.7908, 0.0138], ["H", "2i", 0.1254, 0.1115, 0.6043], ["H", "2i", 0.125, 0.0993, 0.8725], ["H", "2i", 0.1544, 0.518, 0.5012], ["H", "2i", 0.157, 0.6011, 0.1382], ["H", "2i", 0.333, 0.2949, 0.3169], ["H", "2i", 0.369, 0.7396, 0.5929], ["H", "2i", 0.3539, 0.1019, 0.4733], ["H", "2i", 0.3745, 0.8296, 0.2157], ["H", "2i", 0.415, 0.062, 0.8734], ["H", "2i", 0.4074, 0.8416, 0.0018], ["H", "2i", 0.4289, 0.0135, 0.6139], ["H", "2i", 0.4568, 0.5572, 0.1189], ["H", "2i", 0.4577, 0.814, 0.782], ["Zn", "2i", 0.0286, 0.6399, 0.7549], ["C", "2i", 0.0493, 0.0048, 0.5601], ["C", "2i", 0.0625, 0.8726, 0.6374], ["C", "2i", 0.0687, 0.2022, 0.0333], ["C", "2i", 0.1757, 0.1418, 0.9711], ["C", "2i", 0.2041, 0.591, 0.4407], ["C", "2i", 0.2056, 0.638, 0.2383], ["C", "2i", 0.2926, 0.2485, 0.2191], ["C", "2i", 0.3022, 0.543, 0.8667], ["C", "2i", 0.3268, 0.7155, 0.4913], ["C", "2i", 0.3279, 0.7645, 0.2823], ["C", "2i", 0.3497, 0.1358, 0.037], ["C", "2i", 0.393, 0.8053, 0.4119], ["C", "2i", 0.407, 0.188, 0.1647], ["C", "2i", 0.4692, 0.4919, 0.9371], ["C", "2i", 0.4694, 0.0618, 0.5364], ["C", "2i", 0.4745, 0.0766, 0.9756], ["O", "2i", 0.0429, 0.2478, 0.405], ["O", "2i", 0.1766, 0.8834, 0.7433], ["O", "2i", 0.2032, 0.5922, 0.9264], ["O", "2i", 0.2621, 0.54, 0.7477]], "relaxed_in": "r²SCAN+rVV10", "starting_structure": "a measured one from the Crystallography Open Database"}, "ground_state": {"method": "r²SCAN+rVV10", "program": "dft", "energy_above_hull_meV_per_atom": 189, "band_gap_eV": 3.1, "magnetic_order": "none"}, "notes_on_the_results": {"notes": ["Under pressure the structure rearranges, with atoms moving by up to 0.15 Å, so the numbers that follow may be far off, and don't count as results. With 2% less and more volume (steps of 0.02 in ln V), and the shape and atoms relaxed, the pressure changes by +0.40 and −0.41 GPa, which is a bulk modulus of 20.3 GPa. Each 1% of volume changes a by 0.40%, b by 0.13% and c by 0.75%, and the angles too. The r²SCAN+rVV10 gap changes by −23 meV when squeezed and by +27 meV when stretched, so dE/d ln V is 1.25 eV and dE/dP is −61.6 meV per GPa. The least direct gap changes by −20 meV when squeezed and by +24 meV when stretched, so its dE/d ln V is 1.09 eV and its dE/dP is −53.6 meV per GPa."]}, "run_times": {"this_property": ["r²SCAN+rVV10 relaxation in a fixed cell, 11 runs (74 atoms, 60 k-points): from 83 s (6 steps) to 2.4 min (9 steps) on 16 vCPUs (AMD EPYC), summing to 21 min.", "r²SCAN+rVV10 single point with band energies, 3 runs (74 atoms, bands at 37 k-points): from 24 s to 25 s (both of those: 12 k-points) on 16 vCPUs (AMD EPYC), summing to 74 s.", "Together these used 5.9 vCPU-hours."]}}